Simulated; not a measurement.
{"formula": "Y2Zn7In", "space_group": "P-4m2", "property": "orbital make-up of the electronic states", "method": {"name": "r²SCAN, with Löwdin's projections of the states", "program": "our DFT code", "known_error": "In our tests on 61 crystals, our DFT code and VASP agreed within 0.05 eV on a centre and 1 point on a share nine times in ten, but another choice of orbitals often changes a share by 10 to 60% of itself, and typically moves a centre by 0.1 eV, or by 0.3 for an early metal's d and 0.7 for a metal's p."}, "notes": ["Our DFT code projects the states on free atoms' orbitals, made orthogonal by Löwdin's method, and our own script averages over energy, so counts and shares are approximate.", "A shell's centre is the mean energy of the middle 80% of its filled states, over all its element's atoms, and its marks are the means around their 10% and 90% points. Its count includes its share of the bonds, so a formally empty shell has one too.", "In our tests against measurement (in arXiv:1505.05245 and arXiv:2007.11150), r²SCAN put the d states of Zn and Cd 1.6 to 3.2 eV too high.", "Energies are from the Fermi level, and states are counted down to −17 eV. A shell may have gaps between its marks, so its centre is a mean and needn't be a level. Weight in a distant band can pull a mark far out, and the centre too.", "Densities of states are of both spins, and are converged to about 5%, except beside narrow peaks and in dips. Those at the Fermi level are averaged over about 0.1 eV, so beside a steep edge they take in its tail.", "The rest of the states lies in shells that aren't named, such as most elements' outer s, or in no orbital, as between the atoms. Most metals' empty p shells aren't projected on, so their neighbours' counts and shares take in part of that weight.", "The d shell of Y is wide enough to take in part of the neighbours' states, so its weight in the filled states and at the Fermi level can be too high.", "These states are calculated without spin–orbit coupling, which would split In 5p."], "values": {"filled_shells": {"Y 4d": {"electrons_per_atom": 2.6, "centre_eV": -1.87, "lower_mark_eV": -6.1, "upper_mark_eV": -0.2}, "Zn 3d": {"electrons_per_atom": 10.0, "centre_eV": -7.44, "lower_mark_eV": -8.0, "upper_mark_eV": -6.8}, "In 5s": {"electrons_per_atom": 1.4, "centre_eV": -6.09, "lower_mark_eV": -9.0, "upper_mark_eV": -2.3}, "In 5p": {"electrons_per_atom": 3.3, "centre_eV": -2.97, "lower_mark_eV": -7.1, "upper_mark_eV": -0.6}}, "states_at_the_fermi_level_per_eV_per_atom": 0.46, "mean_states_per_eV_per_atom_in_ranges_from_the_fermi_level": {"−1.5 to 0 eV": 0.48, "−0.3 to 0 eV": 0.46, "0 to 0.3 eV": 0.4, "0 to 1.5 eV": 0.28}, "shares_at_the_fermi_level_percent": {"Y 4d": 54, "In 5p": 8, "Zn 3d": 2, "In 5s": 1, "the rest": 35}, "states_at_the_fermi_level_per_eV_per_atom_of_its_element": {"Y 4d": 1.25, "Zn 3d": 0.012, "In 5s": 0.026, "In 5p": 0.37}}, "structure": {"cell": {"a": 4.171, "c": 10.648}, "sites": [["Y", "2g", 0, 0.5, 0.2379], ["Zn", "1a", 0, 0, 0], ["Zn", "1b", 0.5, 0.5, 0], ["Zn", "1c", 0.5, 0.5, 0.5], ["Zn", "2g", 0, 0.5, 0.6502], ["Zn", "2g", 0, 0.5, 0.8728], ["In", "1d", 0, 0, 0.5]], "relaxed_in": "r²SCAN", "starting_structure": "a guess, made by putting other elements into a known structure and scaling its cell"}, "ground_state": {"method": "r²SCAN", "program": "our DFT code", "energy_above_hull_meV_per_atom": 36, "magnetic_order": "none"}, "notes_on_the_results": {"notes": ["Within 1.5 eV of the Fermi level the density of states, per eV and atom and averaged over about 0.1 eV, is highest (0.54) at −0.70 eV. It stays above half of that from −2.48 to +0.88 eV, which reaches beyond those 1.5 eV. Within 1.5 eV of the Fermi level it is lowest (0.18) at +1.15 eV."]}, "run_times": {"this_property": ["Our DFT code, r²SCAN single point with density of states (10 atoms, 324 k-points, 1,792-point k-mesh for the density of states): 49 s on 16 vCPUs (Intel Xeon)."]}}